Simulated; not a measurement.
{"formula": "C9H8N4O2S", "space_group": "P-1", "property": "effective masses", "method": {"name": "r²SCAN+rVV10 without spin–orbit coupling or phonons, as the bare bands' conductivity masses, averaged over each edge's carriers at 300 K", "program": "The DFT code and BoltzTraP2 26.3.1"}, "notes": ["A carrier's mass is the harmonic mean over directions.", "The distance to the next band is the least at one k-point, among the states within 0.1 eV of the edge.", "A density-of-states mass gives the effective density of states at 300 K, and can lie under the conductivity mass where a band isn't parabolic.", "Values are capped at 50 mₑ. A heavier mass is only rough, and the interpolation's noise can make it far too light.", "Coordinates of k are in the reciprocal axes of the conventional cell."], "caution": "The crystal's structure or ground state is in some doubt; see the notes after the results.", "structure": {"cell": {"a": 4.974, "b": 5.54, "c": 17.589, "alpha": 81, "beta": 85.32, "gamma": 79.02}, "sites": [["C", "2i", 0.065, 0.0443, 0.2169], ["C", "2i", 0.0841, 0.205, 0.1483], ["C", "2i", 0.0568, 0.8045, 0.9158], ["C", "2i", 0.1037, 0.1317, 0.778], ["C", "2i", 0.138, 0.3029, 0.7036], ["C", "2i", 0.2225, 0.982, 0.9102], ["C", "2i", 0.2473, 0.1432, 0.842], ["C", "2i", 0.3297, 0.0825, 0.4249], ["C", "2i", 0.3561, 0.1857, 0.65], ["H", "2i", 0.0573, 0.6451, 0.3246], ["H", "2i", 0.0389, 0.6767, 0.9682], ["H", "2i", 0.0267, 0.2301, 0.4991], ["H", "2i", 0.1822, 0.0575, 0.2649], ["H", "2i", 0.198, 0.4724, 0.7152], ["H", "2i", 0.253, 0.428, 0.4535], ["H", "2i", 0.3344, -0.0066, 0.9595], ["H", "2i", 0.379, 0.2804, 0.8383], ["O", "2i", 0.2926, 0.5203, 0.0816], ["O", "2i", 0.3712, 0.4047, 0.2023], ["N", "2i", 0.1828, 0.2662, 0.4596], ["N", "2i", 0.2613, 0.3895, 0.1436], ["N", "2i", 0.2717, 0.8568, 0.4305], ["N", "2i", 0.4523, 0.707, 0.3873], ["S", "2i", 0.38, 0.8795, 0.6346]], "relaxed_in": "r²SCAN+rVV10", "starting_structure": "a measured one from the Crystallography Open Database"}, "values": {"electron_mass_mₑ": 7.3, "electron_masses_by_direction_mₑ": {"at 6° from [110]": 3.8, "at 12° from [1−10]": 6.7, "normal to the ab plane": "over 50"}, "electron_density_of_states_mass_mₑ": 9.0, "effective_density_of_conduction_states_at_300_K_per_cm3": 6.7e+20, "conduction_bottom_at": "zone-boundary point k = (0.5, 0.5, 0)", "distance_to_the_next_conduction_band_eV": 0.03, "hole_mass_mₑ": 15, "hole_masses_by_direction_mₑ": {"at 3° from the normal to the bc plane": 8.6, "along b": 13, "normal to the ab plane": "over 50"}, "hole_density_of_states_mass_mₑ": 8.8, "effective_density_of_valence_states_at_300_K_per_cm3": 6.5e+20, "valence_top_at": "zone-boundary point k = (0.5, 0.5, 0.5)", "distance_to_the_next_valence_band_eV": 0.04}, "ground_state": {"method": "r²SCAN+rVV10", "program": "dft", "energy_above_hull_meV_per_atom": 354, "magnetic_order": "none"}, "notes_on_the_results": {"notes": ["Electrons, whose edge lies at the zone-boundary point k = (0.5, 0.5, 0): 3.82 mₑ at 6° from [110], 6.72 at 12° from [1−10] and 1200 normal to the ab plane, with a harmonic mean of 7.30. Their density-of-states mass, with all bands and valleys, is 8.95 mₑ. At the edge's own wavevector, the next band lies 0.13 eV higher. Among the states within 0.1 eV of the edge, that vertical distance falls to about 0.03 eV.", "The valence band comes within 0.02 eV of its top at the zone-boundary point k = (0.5, 0.5, 0) too.", "Holes, whose edge lies at the zone-boundary point k = (0.5, 0.5, 0.5): 8.58 mₑ at 3° from the normal to the bc plane, 12.9 along b and 3400 normal to the ab plane, with a harmonic mean of 15.4. Their band comes within 0.02 eV of that edge at the zone-boundary point k = (0.5, 0.5, 0), where the gap counts as direct. Their density-of-states mass, with all bands and valleys, is 8.78 mₑ. At the edge's own wavevector, the next band lies 0.13 eV lower. Among the states within 0.1 eV of the edge, that vertical distance falls to about 0.04 eV.", "The remaining notes are on the crystal's structure and ground state.", "Its volume ends 5% smaller than in the measured structure from which it began. The calculation leaves out thermal and zero-point expansion.", "In our tests on crystals of molecules, so narrow a gap in r²SCAN+rVV10 was typically 25 to 40% narrower than HSE06's, which may itself be too narrow."], "on_the_method": {"known_error": "We have no test on crystals of molecules or on bands as narrow as its electrons' and holes', whose masses depend strongly on the functional, and whose real carriers often hop as small polarons."}}, "run_times": {"this_property": ["r²SCAN+rVV10 single point with band energies, 4 runs (48 atoms, 24 k-points): from 17 s (bands at 71 k-points) to 38 s (bands at 320 k-points) on 16 vCPUs, summing to 1.9 min.", "BoltzTraP2, band interpolation and Boltzmann transport (48 atoms, 4 bands, 339 irreducible k-points): 2 s on 4 vCPUs (AMD EPYC).", "Together these used 30 vCPU-minutes."]}}